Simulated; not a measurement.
{"material": "amorphous Si₆₀H₃₀C₁₀ at 1.992 g/cm³", "nominal_atomic_percent": {"C": 10.0, "H": 30.0, "Si": 60.0}, "how_its_cells_were_made": "Learned potentials (NEPs) cooled 6 melts of about 127 atoms (starting temperature 2600 to 2900 K) at 5.8 to 25 K/ps, at the stated density. Of several coolings of each, the amorphous one of lowest energy was annealed by the learned potential PET-MAD. The amorphous ones were 6 from NEP89. VASP, in r²SCAN+rVV10 without spin, then relaxed each glass's atoms at 0 K. Springs hindered gas molecules from forming while it was hot. The density is an input. So fast a quench leaves far more dangling bonds than a real film has, and the composition may really crystallise or unmix.", "caution": "Some of these results are doubtful; see the notes after them.", "remarks": ["Some of these results are doubtful; see the notes after them."], "cell": "Number 1 of 6. One cell's values scatter about the glass's.", "atoms_in_the_cell": {"C": 13, "H": 38, "Si": 76}, "structure": {"method": "A learned potential's quench, last relaxed in r²SCAN+rVV10 by our DFT code.", "cubic_cell_side_angstrom": 12.475, "positions_angstrom": {"C": [[5.73, 11.83, 7.81], [2.64, 5.36, 2.5], [4.16, 4.76, 5.76], [4.89, 11.16, 8.92], [1.67, 6.48, 2.97], [4.53, 8.84, 6.62], [2.62, 1.45, 3.71], [6.8, 8.7, 9.72], [2.27, 1.01, 7.83], [2.12, 7.05, 4.31], [2.88, 1.98, 8.85], [4.23, 8.3, 8.04], [2.72, 8.25, 8.25]], "H": [[0.49, 2.76, 10.2], [4.21, 9.88, 6.53], [2.3, 10.12, 3.89], [2.25, 2.86, 8.99], [3.65, 5.64, 2.81], [3.86, 5.65, 6.31], [0.67, 6.04, 3.09], [6.07, 11.12, 7.05], [3.03, 1.52, 9.82], [5.11, 0.08, 7.26], [4.63, 7.27, 8.12], [3.91, 8.29, 5.9], [3.33, 12.15, 11.0], [4.87, 6.93, 1.71], [1.64, 5.42, 7.57], [3.55, 4.65, 4.87], [2.46, 7.64, 9.12], [2.21, 7.84, 7.37], [2.08, 6.29, 5.1], [4.25, 10.26, 3.85], [5.21, 4.84, 5.47], [5.51, 4.85, 7.75], [1.55, 1.22, 3.67], [3.15, 7.4, 4.23], [3.86, 2.34, 8.5], [4.93, 11.77, 9.83], [4.03, 3.88, 6.39], [2.31, 9.25, 8.41], [2.75, 2.53, 3.68], [4.82, 2.47, 4.63], [3.01, 1.08, 4.66], [3.02, 0.29, 7.51], [1.81, 10.22, 6.11], [1.41, 3.69, 5.23], [3.83, 11.19, 8.63], [1.51, 7.89, 4.63], [2.39, 4.44, 3.04], [1.98, 1.55, 6.92]], "Si": [[5.17, 10.26, 0.68], [7.6, 8.32, 8.0], [12.16, 9.15, 9.82], [9.53, 9.6, 8.12], [3.48, 0.58, 2.27], [7.27, 0.33, 8.39], [11.7, 9.08, 7.51], [1.43, 7.88, 1.68], [9.92, 2.98, 10.52], [11.62, 1.31, 5.54], [2.52, 7.23, 12.19], [10.85, 1.52, 2.48], [12.09, 3.69, 10.99], [8.6, 8.98, 3.67], [7.17, 7.07, 10.75], [0.62, 3.44, 0.66], [10.01, 2.79, 8.21], [0.18, 5.72, 7.61], [6.08, 2.25, 3.88], [9.91, 8.88, 10.35], [8.34, 3.76, 1.21], [9.34, 11.79, 5.5], [10.97, 10.28, 0.84], [11.77, 8.01, 0.61], [9.56, 1.45, 4.53], [0.76, 12.42, 8.28], [9.53, 6.47, 10.2], [11.72, 3.67, 2.69], [11.62, 11.56, 4.89], [7.73, 2.54, 7.55], [7.23, 9.27, 0.51], [11.48, 12.15, 11.87], [11.16, 0.85, 7.81], [11.53, 7.3, 6.07], [7.45, 10.56, 4.94], [0.51, 10.77, 6.6], [0.44, 7.42, 11.13], [0.48, 11.28, 10.29], [6.53, 12.34, 3.67], [8.43, 5.28, 4.58], [11.89, 5.78, 9.89], [6.16, 3.91, 2.03], [9.76, 4.94, 2.65], [6.35, 8.71, 6.04], [3.81, 9.17, 11.52], [9.34, 11.88, 7.79], [9.72, 5.89, 6.36], [9.09, 1.59, 1.03], [7.05, 7.22, 4.21], [8.36, 6.13, 8.21], [8.83, 10.31, 1.72], [6.71, 4.44, 8.52], [2.43, 11.08, 11.52], [2.67, 4.93, 0.64], [1.58, 10.01, 2.61], [7.57, 12.26, 10.64], [10.81, 8.25, 3.87], [0.15, 0.97, 0.99], [4.7, 1.63, 0.59], [11.83, 10.23, 3.03], [12.45, 3.38, 4.94], [6.16, 6.35, 2.23], [7.73, 12.38, 1.72], [7.85, 9.88, 10.81], [11.19, 4.18, 6.76], [6.31, 4.83, 10.81], [4.75, 11.18, 2.79], [7.87, 3.01, 5.17], [7.79, 7.03, 0.65], [9.53, 0.85, 11.35], [8.55, 4.61, 11.52], [6.1, 12.34, 12.46], [9.99, 7.08, 1.81], [1.87, 11.85, 1.18], [4.79, 3.89, 0.03], [5.06, 9.32, 9.44]]}}, "density": {"method": "It's an input.", "g_per_cm3": 1.99}, "pressure": {"method": "The static pressure at that density, in r²SCAN+rVV10 by our DFT code.", "known_error": "It was within 1.5 GPa of VASP's in 19 films. It depends on the quench, and isn't a prediction of a deposited film's stress.", "gpa": 0.9}, "thermal_conductivity": {"method": "Calculated by the harmonic theory of Allen and Feldman, in r²SCAN+rVV10 without spin, by our plane-wave PAW DFT code. That relaxed the cell's atoms again at its volume, to 0.003 eV/Å, and found its force constants by perturbation theory, at 500 eV and the k-point (¼, ¼, ¼). They were interpolated to 4×4×4 wavevectors. The long-ranged forces of the Born charges are left out in this cell, where the filled and empty levels at that k-point, which may be a defect's, lie within 0.5 eV, and the levels there are smeared by 0.05 eV. A mode's diffusivity sums its couplings to the others by the heat flux, and we gave that sum's delta function a Gaussian's standard deviation of 1.1 meV, which is four spacings of the lower half of the modes. The modes have Bose–Einstein statistics, and the structure is frozen at every temperature. Anharmonicity, the long free paths of sound waves, any electrons' heat and a film's interfaces are left out.", "known_error": "It failed its check, and can read far too low. For 17 films of silicon nitride, silicon and carbon at room temperature, it gave a median 0.7 of the measured value, and 0.4 to 1.0 for eight in ten. It told them apart no better than one constant does. Hydrogenated silicon came out at a third of the measured value, and a bulk diamond-like carbon at under a tenth. Three carbon films read 0.8 to 1.5 at room temperature, and 0.4 to 0.9 at 100 K.", "at_300_k_w_per_m_k": 0.511, "along_x_y_and_z_at_300_k_w_per_m_k": [0.395, 0.607, 0.531], "by_temperature_w_per_m_k": {"100 K": 0.322, "150 K": 0.412, "200 K": 0.463, "250 K": 0.492, "300 K": 0.511, "400 K": 0.531, "500 K": 0.542, "600 K": 0.548}}, "notes_on_the_results": {"caution": ["Some or all of this glass's cells have partly unmixed, into domains about as wide as a cell. So the values can depend on the cell's size, and needn't be a uniform glass's."], "remarks": ["The cells together hold free molecules, which a real film might lose: 1 C2H6, 1 C3H8, 12 CH4."]}, "run_times": ["r²SCAN+rVV10 relaxation, perturbation theory and Allen–Feldman sums in our DFT code (127 atoms): 1,737 s on 16 vCPUs (AMD EPYC)."]}